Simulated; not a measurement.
{"formula": "LaCrGeO5", "space_group": "Pbam", "property": "infrared spectrum", "method": {"name": "r²SCAN+U (U = 1 eV on Cr), from the harmonic vibrations at Γ and the Born charges, with those charges from Berry phases, and with the electronic permittivity in HSE06", "program": "dft", "known_error": "In our tests of r²SCAN on 200 measured infrared and Raman lines of 41 crystals, half of the frequencies were within 1.6% and nine in ten within 7%, soft ones worst, but no intensity was compared with a measurement; none of those tests was on a magnet."}, "notes": ["In our tests HSE06's electronic permittivity was 5% below the measured one in MnO, and 7 to 25% below PBEsol+U's in four oxides.", "By symmetry, the optical modes are 13Ag + 13B1g + 11B2g + 11B3g, seen in Raman spectra alone; 8B1u + 14B2u + 14B3u, seen in infrared spectra alone; and 9Au, seen in neither.", "Only a few kinds of bond are examined in naming a mode's motion, so it may also stretch others.", "The lines are at their harmonic, transverse frequencies. Stability away from Γ wasn't calculated. Intensities are areas, averaged over directions and for a mole of the formula as it's written. A relative one has the largest as 100, and is null where symmetry forbids the line. Brackets give the direction of the field that is absorbed. Only the main shares of the kinetic energy are given.", "The remaining notes are on the crystal's structure and ground state.", "In our tests on oxides, the gap in r²SCAN with a U missed measured ones by 0.5 eV on average, and was about as often too wide as too narrow.", "r²SCAN+U can choose the wrong magnetic order, or give one to a crystal that really has none."], "caution": "Some of these results are doubtful; see the notes after them.", "values": {"infrared_active_lines": 36, "strongest_line_cm-1": 483, "its_intensity_km_per_mol": 1304, "total_intensity_km_per_mol": 6342, "highest_polar_longitudinal_frequency_cm-1": 810, "lines": [{"frequency_cm-1": 91, "symmetry": "B2g", "relative_intensity": null, "raman_active": true, "kinetic_energy": "La 75%"}, {"frequency_cm-1": 104, "symmetry": "B3g", "relative_intensity": null, "raman_active": true, "kinetic_energy": "La 92%"}, {"frequency_cm-1": 112, "symmetry": "B2u (∥ b)", "relative_intensity": 0, "raman_active": false, "kinetic_energy": "La 39%, O 35%, Cr 18%"}, {"frequency_cm-1": 116, "symmetry": "Au", "relative_intensity": null, "raman_active": false, "kinetic_energy": "La 87%"}, {"frequency_cm-1": 120, "symmetry": "Ag", "relative_intensity": null, "raman_active": true, "kinetic_energy": "La 93%"}, {"frequency_cm-1": 123, "symmetry": "B3u (∥ a)", "relative_intensity": 1, "raman_active": false, "kinetic_energy": "La 65%"}, {"frequency_cm-1": 141, "symmetry": "Ag", "relative_intensity": null, "raman_active": true, "kinetic_energy": "La 91%"}, {"frequency_cm-1": 148, "symmetry": "B1u (∥ c)", "relative_intensity": 9, "raman_active": false, "kinetic_energy": "Cr 39%, La 38%, O 23%"}, {"frequency_cm-1": 150, "symmetry": "B3u (∥ a)", "relative_intensity": 4, "raman_active": false, "kinetic_energy": "Ge 47%, O 22%, La 17%"}, {"frequency_cm-1": 150, "symmetry": "Au", "relative_intensity": null, "raman_active": false, "kinetic_energy": "Cr 64%, O 36%"}, {"frequency_cm-1": 156, "symmetry": "B2u (∥ b)", "relative_intensity": 4, "raman_active": false, "kinetic_energy": "La 59%, Ge 27%"}, {"frequency_cm-1": 165, "symmetry": "B1g", "relative_intensity": null, "raman_active": true, "kinetic_energy": "La 80%"}, {"frequency_cm-1": 169, "symmetry": "B3u (∥ a)", "relative_intensity": 6, "raman_active": false, "kinetic_energy": "La 54%, Ge 32%"}, {"frequency_cm-1": 170, "symmetry": "B2u (∥ b)", "relative_intensity": 2, "raman_active": false, "kinetic_energy": "Ge 36%, La 33%, O 18%"}, {"frequency_cm-1": 187, "symmetry": "B1g", "relative_intensity": null, "raman_active": true, "kinetic_energy": "La 88%"}, {"frequency_cm-1": 187, "symmetry": "B2g", "relative_intensity": null, "raman_active": true, "kinetic_energy": "Ge 37%, O 34%"}, {"frequency_cm-1": 190, "symmetry": "B3g", "relative_intensity": null, "raman_active": true, "kinetic_energy": "Ge 63%, O 24%"}, {"frequency_cm-1": 199, "symmetry": "B1g", "relative_intensity": null, "raman_active": true, "kinetic_energy": "O 69%, Ge 16%"}, {"frequency_cm-1": 205, "symmetry": "B3g", "relative_intensity": null, "raman_active": true, "kinetic_energy": "O 80%, Cr 16%"}, {"frequency_cm-1": 207, "symmetry": "Au", "relative_intensity": null, "raman_active": false, "kinetic_energy": "Ge 55%, O 33%"}, {"frequency_cm-1": 207, "symmetry": "B3u (∥ a)", "relative_intensity": 0, "raman_active": false, "kinetic_energy": "O 67%"}, {"frequency_cm-1": 216, "symmetry": "B2u (∥ b)", "relative_intensity": 0, "raman_active": false, "kinetic_energy": "O 54%, Ge 28%, La 16%"}, {"frequency_cm-1": 220, "symmetry": "B2g", "relative_intensity": null, "raman_active": true, "kinetic_energy": "O 56%, Cr 24%, Ge 20%"}, {"frequency_cm-1": 233, "symmetry": "Ag", "relative_intensity": null, "raman_active": true, "kinetic_energy": "O 63%, Ge 28%"}, {"frequency_cm-1": 237, "symmetry": "Ag", "relative_intensity": null, "raman_active": true, "kinetic_energy": "Ge 65%, O 34%"}, {"frequency_cm-1": 243, "symmetry": "B1u (∥ c)", "relative_intensity": 8, "raman_active": false, "kinetic_energy": "Ge 41%, O 29%, La 21%"}, {"frequency_cm-1": 258, "symmetry": "B3g", "relative_intensity": null, "raman_active": true, "kinetic_energy": "O 46%, Cr 43%"}, {"frequency_cm-1": 268, "symmetry": "B2g", "relative_intensity": null, "raman_active": true, "kinetic_energy": "O 46%, Cr 45%"}, {"frequency_cm-1": 268, "symmetry": "B2u (∥ b)", "relative_intensity": 0, "raman_active": false, "kinetic_energy": "O 42%, Cr 42%"}, {"frequency_cm-1": 270, "symmetry": "B3g", "relative_intensity": null, "raman_active": true, "kinetic_energy": "Cr 49%, O 48%"}, {"frequency_cm-1": 270, "symmetry": "B1g", "relative_intensity": null, "raman_active": true, "kinetic_energy": "Ge 52%, O 38%"}, {"frequency_cm-1": 281, "symmetry": "B3u (∥ a)", "relative_intensity": 5, "raman_active": false, "kinetic_energy": "O 43%, Cr 33%, Ge 19%"}, {"frequency_cm-1": 288, "symmetry": "B2g", "relative_intensity": null, "raman_active": true, "kinetic_energy": "Cr 54%, O 46%"}, {"frequency_cm-1": 301, "symmetry": "Au", "relative_intensity": null, "raman_active": false, "kinetic_energy": "O 99%"}, {"frequency_cm-1": 303, "symmetry": "B1g", "relative_intensity": null, "raman_active": true, "kinetic_energy": "Ge 77%, O 20%"}, {"frequency_cm-1": 309, "symmetry": "B1u (∥ c)", "relative_intensity": 0, "raman_active": false, "kinetic_energy": "O 98%"}, {"frequency_cm-1": 316, "symmetry": "B3u (∥ a)", "relative_intensity": 0, "raman_active": false, "kinetic_energy": "O 55%, Cr 37%"}, {"frequency_cm-1": 328, "symmetry": "B3g", "relative_intensity": null, "raman_active": true, "kinetic_energy": "O 52%, Cr 45%"}, {"frequency_cm-1": 329, "symmetry": "B2g", "relative_intensity": null, "raman_active": true, "kinetic_energy": "O 65%, Cr 27%"}, {"frequency_cm-1": 334, "symmetry": "Ag", "relative_intensity": null, "raman_active": true, "kinetic_energy": "Ge 58%, O 37%"}, {"frequency_cm-1": 336, "symmetry": "B2u (∥ b)", "relative_intensity": 25, "raman_active": false, "kinetic_energy": "O 80%, Cr 17%"}, {"frequency_cm-1": 347, "symmetry": "B2u (∥ b)", "relative_intensity": 10, "raman_active": false, "kinetic_energy": "Cr 35%, O 32%, Ge 25%"}, {"frequency_cm-1": 350, "symmetry": "Ag", "relative_intensity": null, "raman_active": true, "kinetic_energy": "O 66%, Cr 25%"}, {"frequency_cm-1": 365, "symmetry": "Au", "relative_intensity": null, "raman_active": false, "kinetic_energy": "O 94%"}, {"frequency_cm-1": 366, "symmetry": "B3u (∥ a)", "relative_intensity": 31, "raman_active": false, "kinetic_energy": "O 71%, Cr 15%"}, {"frequency_cm-1": 375, "symmetry": "B1u (∥ c)", "relative_intensity": 0, "raman_active": false, "kinetic_energy": "O 98%"}, {"frequency_cm-1": 393, "symmetry": "B3g", "relative_intensity": null, "raman_active": true, "kinetic_energy": "O 73%, Cr 23%"}, {"frequency_cm-1": 394, "symmetry": "B1g", "relative_intensity": null, "raman_active": true, "kinetic_energy": "Cr 67%, O 24%"}, {"frequency_cm-1": 395, "symmetry": "Ag", "relative_intensity": null, "raman_active": true, "kinetic_energy": "Cr 56%, O 26%, Ge 18%"}, {"frequency_cm-1": 395, "symmetry": "B3u (∥ a)", "relative_intensity": 26, "raman_active": false, "kinetic_energy": "O 83%, Ge 16%"}, {"frequency_cm-1": 406, "symmetry": "B2g", "relative_intensity": null, "raman_active": true, "kinetic_energy": "O 70%, Cr 24%"}, {"frequency_cm-1": 412, "symmetry": "B1g", "relative_intensity": null, "raman_active": true, "kinetic_energy": "O 77%, Ge 17%"}, {"frequency_cm-1": 416, "symmetry": "Ag", "relative_intensity": null, "raman_active": true, "kinetic_energy": "O 96%"}, {"frequency_cm-1": 420, "symmetry": "B2u (∥ b)", "relative_intensity": 9, "raman_active": false, "kinetic_energy": "O 82%"}, {"frequency_cm-1": 439, "symmetry": "B2g", "relative_intensity": null, "raman_active": true, "kinetic_energy": "O 96%"}, {"frequency_cm-1": 439, "symmetry": "B3g", "relative_intensity": null, "raman_active": true, "kinetic_energy": "O 94%"}, {"frequency_cm-1": 444, "symmetry": "B2g", "relative_intensity": null, "raman_active": true, "kinetic_energy": "O 94%"}, {"frequency_cm-1": 445, "symmetry": "B3u (∥ a)", "relative_intensity": 12, "raman_active": false, "kinetic_energy": "O 86%"}, {"frequency_cm-1": 446, "symmetry": "B2u (∥ b)", "relative_intensity": 97, "raman_active": false, "kinetic_energy": "O 80%, Cr 17%"}, {"frequency_cm-1": 453, "symmetry": "B2u (∥ b)", "relative_intensity": 0, "raman_active": false, "kinetic_energy": "O 93%"}, {"frequency_cm-1": 453, "symmetry": "B3g", "relative_intensity": null, "raman_active": true, "kinetic_energy": "O 94%", "motion": "stretches Ge–O"}, {"frequency_cm-1": 459, "symmetry": "Au", "relative_intensity": null, "raman_active": false, "kinetic_energy": "O 80%, Ge 19%"}, {"frequency_cm-1": 460, "symmetry": "B1u (∥ c)", "relative_intensity": 30, "raman_active": false, "kinetic_energy": "O 72%, Ge 26%", "motion": "stretches Ge–O"}, {"frequency_cm-1": 482, "symmetry": "Ag", "relative_intensity": null, "raman_active": true, "kinetic_energy": "O 96%"}, {"frequency_cm-1": 483, "symmetry": "B1u (∥ c)", "relative_intensity": 100, "raman_active": false, "kinetic_energy": "O 64%, Cr 32%"}, {"frequency_cm-1": 484, "symmetry": "Au", "relative_intensity": null, "raman_active": false, "kinetic_energy": "O 69%, Cr 29%"}, {"frequency_cm-1": 486, "symmetry": "B2g", "relative_intensity": null, "raman_active": true, "kinetic_energy": "O 88%"}, {"frequency_cm-1": 494, "symmetry": "B3u (∥ a)", "relative_intensity": 7, "raman_active": false, "kinetic_energy": "O 73%, Cr 24%"}, {"frequency_cm-1": 502, "symmetry": "B3g", "relative_intensity": null, "raman_active": true, "kinetic_energy": "O 90%"}, {"frequency_cm-1": 502, "symmetry": "B1g", "relative_intensity": null, "raman_active": true, "kinetic_energy": "O 92%"}, {"frequency_cm-1": 504, "symmetry": "B3u (∥ a)", "relative_intensity": 4, "raman_active": false, "kinetic_energy": "O 76%, Cr 20%"}, {"frequency_cm-1": 525, "symmetry": "B1g", "relative_intensity": null, "raman_active": true, "kinetic_energy": "O 97%"}, {"frequency_cm-1": 525, "symmetry": "Au", "relative_intensity": null, "raman_active": false, "kinetic_energy": "O 87%"}, {"frequency_cm-1": 539, "symmetry": "B1g", "relative_intensity": null, "raman_active": true, "kinetic_energy": "O 87%"}, {"frequency_cm-1": 547, "symmetry": "B2u (∥ b)", "relative_intensity": 13, "raman_active": false, "kinetic_energy": "O 86%", "motion": "stretches Ge–O"}, {"frequency_cm-1": 550, "symmetry": "B1u (∥ c)", "relative_intensity": 0, "raman_active": false, "kinetic_energy": "O 98%"}, {"frequency_cm-1": 555, "symmetry": "Ag", "relative_intensity": null, "raman_active": true, "kinetic_energy": "O 89%"}, {"frequency_cm-1": 561, "symmetry": "B2u (∥ b)", "relative_intensity": 4, "raman_active": false, "kinetic_energy": "O 74%, Cr 18%"}, {"frequency_cm-1": 609, "symmetry": "B3u (∥ a)", "relative_intensity": 8, "raman_active": false, "kinetic_energy": "O 90%", "motion": "stretches Ge–O"}, {"frequency_cm-1": 628, "symmetry": "B1u (∥ c)", "relative_intensity": 13, "raman_active": false, "kinetic_energy": "O 94%", "motion": "stretches Ge–O"}, {"frequency_cm-1": 638, "symmetry": "B3g", "relative_intensity": null, "raman_active": true, "kinetic_energy": "O 95%", "motion": "stretches Ge–O"}, {"frequency_cm-1": 641, "symmetry": "B2g", "relative_intensity": null, "raman_active": true, "kinetic_energy": "O 96%", "motion": "stretches Ge–O"}, {"frequency_cm-1": 644, "symmetry": "Au", "relative_intensity": null, "raman_active": false, "kinetic_energy": "O 97%", "motion": "stretches Ge–O"}, {"frequency_cm-1": 662, "symmetry": "B2u (∥ b)", "relative_intensity": 14, "raman_active": false, "kinetic_energy": "O 93%", "motion": "stretches Ge–O"}, {"frequency_cm-1": 662, "symmetry": "Ag", "relative_intensity": null, "raman_active": true, "kinetic_energy": "O 92%", "motion": "stretches Ge–O"}, {"frequency_cm-1": 666, "symmetry": "B3u (∥ a)", "relative_intensity": 18, "raman_active": false, "kinetic_energy": "O 94%", "motion": "stretches Ge–O"}, {"frequency_cm-1": 686, "symmetry": "B1g", "relative_intensity": null, "raman_active": true, "kinetic_energy": "O 99%", "motion": "stretches Ge–O"}, {"frequency_cm-1": 689, "symmetry": "Ag", "relative_intensity": null, "raman_active": true, "kinetic_energy": "O 99%", "motion": "stretches Ge–O"}, {"frequency_cm-1": 711, "symmetry": "B1g", "relative_intensity": null, "raman_active": true, "kinetic_energy": "O 92%", "motion": "stretches Ge–O"}, {"frequency_cm-1": 757, "symmetry": "B2u (∥ b)", "relative_intensity": 2, "raman_active": false, "kinetic_energy": "O 94%", "motion": "stretches Ge–O"}, {"frequency_cm-1": 760, "symmetry": "B3u (∥ a)", "relative_intensity": 21, "raman_active": false, "kinetic_energy": "O 93%", "motion": "stretches Ge–O"}, {"frequency_cm-1": 780, "symmetry": "Ag", "relative_intensity": null, "raman_active": true, "kinetic_energy": "O 95%", "motion": "stretches Ge–O"}, {"frequency_cm-1": 793, "symmetry": "B1g", "relative_intensity": null, "raman_active": true, "kinetic_energy": "O 92%", "motion": "stretches Ge–O"}]}, "structure": {"cell": {"a": 7.658, "b": 8.616, "c": 5.8}, "sites": [["La", "4g", 0.1476, 0.3249, 0], ["Cr", "4e", 0, 0, 0.2591], ["Ge", "4h", 0.1132, 0.6412, 0.5], ["O", "4f", 0, 0.5, 0.2949], ["O", "4g", 0.1573, 0.0499, 0], ["O", "4h", 0.168, 0.0729, 0.5], ["O", "8i", 0.0987, 0.7826, 0.2635]], "relaxed_in": "r²SCAN+U (U = 1 eV on Cr)", "starting_structure": "a guess, made by putting other elements into another crystal's structure, and relaxing or resizing it with learned potentials"}, "ground_state": {"method": "r²SCAN+U", "program": "dft", "energy_above_hull_meV_per_atom": 0, "magnetic_order": "antiferromagnetic"}, "notes_on_the_results": {"notes": ["The second strongest line, at 446 cm⁻¹, is 97% as strong as the strongest, so a small error could make them change places.", "The Born charges, as means over directions and each element's atoms, are 4.22 for La, 3.00 for Cr, 3.96 for Ge and −2.24 for O. A line's dipole needn't follow from the mean Born charges, since their principal values run from −3.11 to −1.12 for O.", "The remaining notes are on the crystal's structure and ground state.", "In rougher runs, whose k-points may differ, another magnetic order lies only 2.0 meV per Cr above the one that is given, and has a gap in r²SCAN+U that is about 0.4 eV wider."]}, "run_times": {"this_property": ["r²SCAN+U finite-difference Γ-point phonons with their ground state (64 atoms, 24 k-points, spin-polarised): 30 min on 16 vCPUs (Intel Xeon).", "r²SCAN+U single point with Berry-phase polarisation, 29 runs (64 atoms, 48 k-points, spin-polarised): 75 s to 8.5 min each on 16 vCPUs, summing to 1.9 h.", "HSE06 single point (64 atoms, 8 k-points, spin-polarised): 6.0 min on 16 vCPUs (Intel Xeon).", "HSE06 DFPT permittivity and Born charges with their ground state (64 atoms, 8 k-points, further k-points of its own for the field's response, spin-polarised): 19 min on 32 vCPUs (Intel Xeon).", "Together these used 50 vCPU-hours."]}}